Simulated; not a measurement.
{"formula": "ZrAl", "space_group": "P4/mmm", "property": "orbital make-up of the electronic states", "method": {"name": "r²SCAN, with Löwdin's projections of the states", "program": "our DFT code", "known_error": "In our tests on 61 crystals, our DFT code and VASP agreed within 0.05 eV on a centre and 1 point on a share nine times in ten, but another choice of orbitals often changes a share by 10 to 60% of itself, and typically moves a centre by 0.1 eV, or by 0.3 for an early metal's d and 0.7 for a metal's p."}, "notes": ["Our DFT code projects the states on free atoms' orbitals, made orthogonal by Löwdin's method, and our own script averages over energy, so counts and shares are approximate.", "A shell's centre is the mean energy of the middle 80% of its filled states, over all its element's atoms, and its marks are the means around their 10% and 90% points. Its count includes its share of the bonds, so a formally empty shell has one too.", "Energies are from the Fermi level, and states are counted down to −17 eV. A shell may have gaps between its marks, so its centre is a mean and needn't be a level. Weight in a distant band can pull a mark far out, and the centre too.", "Densities of states are of both spins, and are converged to about 5%, except beside narrow peaks and in dips. Those at the Fermi level are averaged over about 0.1 eV, so beside a steep edge they take in its tail.", "The rest of the states lies in shells that aren't named, such as most elements' outer s, or in no orbital, as between the atoms. Most metals' empty p shells aren't projected on, so their neighbours' counts and shares take in part of that weight."], "values": {"filled_shells": {"Zr 4d": {"electrons_per_atom": 3.2, "centre_eV": -1.75, "lower_mark_eV": -4.7, "upper_mark_eV": -0.3}, "Al 3p": {"electrons_per_atom": 2.2, "centre_eV": -2.65, "lower_mark_eV": -5.9, "upper_mark_eV": -0.8}}, "states_at_the_fermi_level_per_eV_per_atom": 0.68, "mean_states_per_eV_per_atom_in_ranges_from_the_fermi_level": {"−1.5 to 0 eV": 0.71, "−0.3 to 0 eV": 0.81, "0 to 0.3 eV": 0.62, "0 to 1.5 eV": 0.54}, "shares_at_the_fermi_level_percent": {"Zr 4d": 75, "Al 3p": 18, "the rest": 7}, "states_at_the_fermi_level_per_eV_per_atom_of_its_element": {"Zr 4d": 1.01, "Al 3p": 0.24}}, "structure": {"cell": {"a": 3.037, "c": 4.17}, "sites": [["Zr", "1a", 0, 0, 0], ["Al", "1d", 0.5, 0.5, 0.5]], "relaxed_in": "r²SCAN", "starting_structure": "a calculated one from the Alexandria database"}, "ground_state": {"method": "r²SCAN", "program": "our DFT code", "energy_above_hull_meV_per_atom": 63, "magnetic_order": "none"}, "notes_on_the_results": {"notes": ["Within 1.5 eV of the Fermi level the density of states, per eV and atom and averaged over about 0.1 eV, is highest (0.94) at the lower end of that range. Within 1.5 eV of the Fermi level it is lowest (0.41) at +0.70 eV.", "The remaining notes are on the crystal's structure and ground state.", "The crystal's relaxation began in space group Cmmm with 4 atoms in the primitive cell, and ended within 0.03 Å of the higher symmetry of space group P4/mmm.", "Another structure of this formula, one from the Materials Project in space group Cmcm, lies 41 meV per atom below the crystal."]}, "run_times": {"this_property": ["Our DFT code, r²SCAN single point with density of states (2 atoms, 1,296 k-points, 7,744-point k-mesh for the density of states): 14 s on 4 vCPUs (Intel Xeon)."]}}